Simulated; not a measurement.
{"formula": "AgTeBr4", "space_group": "Cccm", "property": "optical response and colour of a metal", "method": {"name": "r²SCAN+rVV10", "program": "dft", "known_error": "In our tests on 21 metals, its reflectance near 633 nm missed the measured one by 4 percentage points in the median, but by 19 to 28 in copper, TiN and AuAl₂, and in an earlier test by 38 in VN."}, "notes": ["The spectrum is that of independent particles, without local fields or spin–orbit coupling. The free electrons' damping isn't calculated, but taken as 0.1 eV. The transitions between bands are smeared by 0.1 eV, and their lifetimes, which would smooth peaks and dips, are left out.", "The lowest plasmon is taken as the first energy at which ε₁ rises through zero with an ε₂ under 2, or under 5 if that zero is sharp. The strongest peak of energy loss can lie far higher."], "caution": "The crystal's structure or ground state is in some doubt; see the notes after the results.", "values": {"unscreened_plasma_energy_of_free_electrons_eV": 4.08, "least_unscreened_plasma_energy_over_polarisations_eV": 0.27, "polarisation_of_plasmon_and_onset": "along c", "lowest_plasmon_eV": 3.38, "interband_onset_eV": null, "width_of_clear_window_above_plasmon_eV": 0.0, "reflectance_percent": {"450 nm": 30, "550 nm": 40, "633 nm": 50, "650 nm": 52}, "permittivity_at_633_nm": {"ε1": -0.18, "ε2": 2.0}, "interband_ε2": {"0.5 eV": 12, "0.75 eV": 5.2, "1 eV": 5.5, "1.25 eV": 5.3, "1.5 eV": 2.9, "2 eV": 1.8, "3 eV": 2.5, "5 eV": 2.6}, "plasmonic_quality_−ε1/ε2_at_633_nm": 0.09, "colour_CIELAB": {"L*": 70, "a*": 5, "b*": 14, "C*": 15}, "sunlight_absorbed_by_an_opaque_piece_percent": 49, "daylight_through_a_10_nm_film_percent": 65, "width_of_hyperbolic_range_eV": 1.89, "absorption_of_a_small_sphere_in_water_um2_per_um3": {"400 to 700 nm": 42, "700 to 1350 nm": 7.1}, "mean_interband_ε2_from_800_to_2500_nm": 5.7}, "structure": {"cell": {"a": 8.012, "b": 11.297, "c": 8.102}, "sites": [["Ag", "4a", 0, 0, 0.25], ["Te", "4e", 0.25, 0.25, 0], ["Br", "8h", 0, 0.2547, 0.25], ["Br", "8l", 0.2505, 0.0102, 0]], "relaxed_in": "r²SCAN+rVV10", "starting_structure": "a calculated one from the Alexandria database"}, "ground_state": {"method": "r²SCAN+rVV10", "program": "dft", "energy_above_hull_meV_per_atom": 45, "magnetic_order": "none"}, "notes_on_the_results": {"notes": ["A reflectance is a flat surface's at normal incidence, and the colour is that of its mirror reflection in daylight. They and ε are means over polarisations. The film is free-standing, and the sunlight is AM1.5G. The sphere is far smaller than the wavelength, and a value for a range is a mean over photon energy.", "The crystal is so anisotropic that the film is calculated from the whole tensor of ε, and not from its mean. The film's value is the daylight that passes through flat grains which are much wider than the wavelength, averaged over all their orientations, for unpolarised light that falls face on. A single crystal 10 nm thick would pass 54 to 77%, depending on its orientation. A film whose grains are far smaller than its thickness would pass 65%, by Bruggeman's effective medium. We haven't tested either model of the grains against a measured film, and grains of a size between them can give a value outside both.", "The free electrons' plasma energy is 4.08 eV (5.0 along a, 0.3 along b and 5.0 along c). The plasmon is given for light polarised along c, where the crystal conducts best. With the transitions between bands, the lowest plasmon lies at 3.38 eV, where that polarisation's ε₁ rises through zero and ε₂, with the free electrons' part, is 1.5. By axis, the lowest plasmons are: 3.32 eV along a, 5.91 eV (a zero at 5.03 eV is too damped) along b and 3.38 eV along c.", "Up to 8 eV, the mean ε₂ of the transitions between bands has local peaks of 3.0 at 2.9 eV, 6.7 at 3.8 eV and 4.4 at 7.2 eV. For light polarised along c, the ε₂ of the transitions between bands is already over 1 at 0.3 eV, the lowest energy that is looked at, so no onset is given. It is over 1 at the plasmon, so no clear window, in which it would stay under 1, opens there.", "At 633 nm, by axis, ε is −4.0 + 2.8i along a, 7.8 + 0.45i along b and −4.3 + 2.8i along c. Depending on the polarisation, it reflects 63% along a, 22% along b and 65% along c, a contrast of 43 points.", "Between 0.5 and 5 eV, a small sphere of it in water absorbs with its most prominent peak at 2.13 eV, where its cross-section for each volume is 55 μm² per μm³ and ε is −3.0 + 2.6i for the polarisation that absorbs most. The sphere's plasmon needs ε₁ near −3.5 and a small ε₂.", "From 0.3 eV, the lowest energy that is looked at, to 2.19 eV the crystal is hyperbolic: ε₁ is negative for one polarisation and positive for another, and in both larger in size than ε₂. The loss matters least at 0.72 eV, where ε is −45 + 15i along a, 7.6 + 0.79i along b and −46 + 14i along c. Its upper end is set by the negative ε₁, and just beyond it ε is −2.6 + 2.6i along c.", "The remaining notes are on the crystal's structure and ground state.", "In our runs, under 1% of the halogen-rich crystals that began from a measured structure were metals without moments. So the real crystal may distort, split its valences or take moments, and have a gap, though HSE06 seldom opened one in such a metal's own structure."]}, "run_times": {"this_property": ["r²SCAN+rVV10 single point with independent-particle optics (12 atoms, 192 k-points, 96-point k-mesh for the optics, 163 bands, k·p interpolation between the k-points): 40 s on 16 vCPUs (Intel Xeon)."]}}